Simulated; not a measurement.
{"formula": "Ce2N2Se", "space_group": "P-3m1", "property": "band gap under pressure", "method": {"name": "r²SCAN, from cells of slightly less and more volume with the shape and atoms relaxed, at 0 K", "program": "dft", "known_error": "In our tests of r²SCAN on nine mostly stiff crystals without moments, the gap's dE/d ln V was on average 1.0 eV from the measured one and its dE/dP 7 meV per GPa, though a soft crystal's error per GPa can be many times that."}, "notes": ["The remaining notes are on the crystal's structure and ground state.", "The gap in r²SCAN is typically 20 to 30% too narrow, by our tests."], "caution": "Some of these results are doubtful; see the notes after them.", "values": {"gap_slope_with_pressure_meV_per_GPa": 1.4, "gap_slope_with_log_volume_eV": -0.15, "least_direct_gap_slope_with_log_volume_eV": -1.66, "hydrostatic_bulk_modulus_GPa": 113}, "structure": {"cell": {"a": 3.929, "c": 6.984}, "sites": [["Ce", "2d", "1/3", "2/3", 0.2972], ["N", "2d", "1/3", "2/3", 0.6239], ["Se", "1a", 0, 0, 0]], "relaxed_in": "r²SCAN", "starting_structure": "a calculated one from the Materials Project"}, "ground_state": {"method": "r²SCAN", "program": "dft", "energy_above_hull_meV_per_atom": 0, "band_gap_eV": 1.1, "magnetic_order": "none"}, "notes_on_the_results": {"notes": ["With 2% less and more volume (steps of 0.02 in ln V), and the shape and atoms relaxed, the pressure changes by +2.37 and −2.14 GPa, which is a bulk modulus of 113 GPa. Each 1% of volume changes a by 0.33% and c by 0.35%.", "The r²SCAN gap changes by +2 meV when squeezed and by −4 meV when stretched, so dE/d ln V is −0.15 eV and dE/dP is 1.4 meV per GPa.", "The least direct gap changes by +33 meV when squeezed and by −33 meV when stretched, so its dE/d ln V is −1.66 eV and its dE/dP is 14.7 meV per GPa.", "A slope of under 1 eV in the volume is within the method's error, so even its sign is unsure."]}, "run_times": {"this_property": ["r²SCAN relaxation in a fixed cell, 5 runs (5 atoms, 450 k-points): from 16 s (1 step) to 39 s (5 steps) on 4 vCPUs (AMD EPYC), summing to 2.3 min.", "r²SCAN single point with band energies, 3 runs (5 atoms, 144 k-points, bands at 52 k-points): 7 s each on 4 vCPUs (AMD EPYC), summing to 21 s.", "Together these used 10 vCPU-minutes."]}}